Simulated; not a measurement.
{"formula": "Ca3La2N4", "space_group": "C2/m", "property": "refractive index and optical absorption", "method": {"name": "r²SCAN by independent particles, moved to HSE06's gap, without excitons, local fields, phonons or spin–orbit coupling", "program": "dft", "known_error": "In our tests on 54 crystals with direct gaps over 1.2 eV, it missed the refractive index measured below the gap by 3% on average, while Abbe numbers were about a quarter too high, and absorption near the edge was often only half the measured."}, "caution": "Some of these results are doubtful; see the notes after them.", "values": {"refractive_index_at_long_wavelengths": 3.0, "electronic_permittivity": 8.99, "refractive_index_at_589_nm": 3.33, "refractive_index_at_589_nm_by_polarisation": {"at 43° from c": 2.31, "at 15° from a": 3.28, "along b": 4.17}, "birefringence_at_long_wavelengths": 0.452, "birefringence_at_589_nm": 1.866, "abbe_number": null, "onset_of_direct_absorption_at_1_per_μm_eV": 0.53, "onset_above_band_gap_eV": 0.15, "onset_of_direct_absorption_at_10_per_μm_eV": 2.04, "direct_absorption_at_589_nm_per_μm": 13, "efficiency_of_an_ideal_solar_cell_0.5_μm_thick_by_direct_absorption_percent": 7.9}, "structure": {"cell": {"a": 11.854, "b": 3.583, "c": 9.079, "beta": 118.04}, "sites": [["Ca", "2a", 0, 0, 0], ["Ca", "4i", 0.2163, 0, 0.8376], ["La", "4i", 0.3997, 0, 0.6337], ["N", "4i", 0.1974, 0, 0.3037], ["N", "4i", 0.4057, 0, 0.1163]], "relaxed_in": "r²SCAN", "starting_structure": "a calculated one from the Alexandria database"}, "ground_state": {"method": "r²SCAN", "program": "dft", "energy_above_hull_meV_per_atom": 78, "magnetic_order": "none"}, "notes_on_the_results": {"notes": ["Every transition is moved up by 0.29 eV, which makes the least direct gap 0.52 eV, as in HSE06. The band gap in HSE06 is 0.38 eV, and without phonons nothing is absorbed between the two.", "The transition across r²SCAN's least direct gap, at Γ, is weak: its Kane energy 2|p|²/m is 0.11 eV, as a mean over polarisations. The first transition at that point whose mean Kane energy is 1 eV or more lies 1.46 eV higher.", "Some polarisation reaches 1 per μm at 0.52 eV, and at 0.72 eV all of them do, a spread of 0.20 eV. The first polarisation lies along b and the last at 4° from c, 90° apart. In between, the strongest absorption falls back to 1.7 per μm, at 0.64 eV.", "Up to 8 eV, the mean ε₂, smoothed, has peaks of 8.1 at 2.8 eV and 7.0 at 4.7 eV.", "Light of 589 nm lies above the direct gap, so the index there is the real part of a complex one, which we haven't tested and which can change fast with the wavelength. The mean index rises by 0.1258 from 656 to 486 nm, for an Abbe number of 18.6, which doesn't count, since the crystal absorbs at or near those wavelengths.", "Sunlight (AM1.5G) offers 67.2 mA/cm² above the band gap of 0.38 eV, of which a film 500 nm thick on a mirror, with no reflection at its front, absorbs 62.7 by direct transitions. With only the radiative loss of a perfect absorber with that gap, a film's efficiency would be 7.9%. That is as uncertain as the absorption near the edge.", "The shift exceeds the gap that it corrects, so the strength of the absorption near the edge is uncertain. r²SCAN misplaces the f levels of La, so the transitions from or to them are unreliable.", "The onsets share the error of HSE06's gap. In our tests on 27 semiconductors to which it gave under 1 eV, HSE06 missed the measured gap by 0.2 eV on average.", "The remaining notes are on the crystal's structure and ground state.", "In r²SCAN, a gap as narrow as this crystal's is often half the real one, or less."]}, "run_times": {"this_property": ["HSE06 single point with band energies, 2 runs (9 atoms, 108 k-points, bands at 5 k-points): 28 to 32 s each on 16 vCPUs (AMD EPYC).", "r²SCAN single point with independent-particle optics, 2 runs (9 atoms, 400 k-points): 14 s (1 k-point for the optics, 51 empty bands) and 1.8 min (73 empty bands) on 16 vCPUs (AMD EPYC).", "Together these used 49 vCPU-minutes."]}}